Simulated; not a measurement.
{"material": "amorphous SiO₂/largely crystalline HfO₂ with an oxide layer of 75% Lu and 25% Be", "family": "dipole layers between amorphous silica and largely crystalline hafnia", "design": {"dopant": "Lu", "codopant": "Be", "share": 25}, "added_cations_1e14_per_cm2": {"Be": 1.81, "Lu": 5.44}, "method": "Learned potentials made this structure. NEP89 quenched the two films, and PET-MAD relaxed them, and then, with every mass set to 25 u, melted the middle of the stack at 5000 K, held it at 3200 K for 4.5 ps, cooled it to 1400 K in 9 ps and then to 100 K, and relaxed it. r²SCAN at 500 eV (PAW, Γ point, dipole correction) then relaxed it for up to 12 steps, towards 0.12 eV/Å. Atoms tagged 0 stayed where the potentials put them, and those tagged 2 moved as one body. The undoped stacks' and crystalline oxides' values were calculated beforehand in the DFT code, with the same PAW files. A threshold shift is the vacuum step of a blank, which is the same stack with a layer of HfO₂, less this stack's.", "check_against_measurements": "This method missed its check: for six elements, differences between mean shifts were 0.32 V off, where 0.25 was allowed and predicting no change gives 0.44. That supports a large change's direction, and not its size. The other quantities are unchecked. No measured shift was compared for Be. No measured shift was compared for Lu.", "limits": "There is no silicon channel, gate metal or fixed charge, and the layer was put at the interface by hand. The potentials have no explicit long-range electrostatics. PET-MAD's energies favour large dipoles more than r²SCAN's do, so it probably exaggerates differences between layers. The slab's free faces can set its gap. The melt's height is fixed by an assumed volume for each oxide, which the added thickness mostly repeats.", "note": "This is one small glass. Its step scatters from glass to glass by 0.6 to 1.2 V, depending on the layer, so only the mean of many is a prediction. A state's shares are as the DFT code divides it among the atoms, and another division would give other shares.", "zero_of_the_shifts": "The blank only adds HfO₂ to HfO₂, which should shift nothing, yet its vacuum step lies 0.26 ± 0.05 V from that of the stack with no layer, for an unknown cause. So the zero of these shifts is unsure by about that much, and those from the blank were mostly more negative than the measured ones. This layer's mean shift is negative from the blank and positive from the stack with no layer, so the calculation doesn't show which way it moves a threshold.", "threshold_shift_of_all_cells_V": {"mean": -0.246, "standard_error": 0.077, "cells": 128, "mean_from_the_stack_with_no_layer": 0.019}, "r2SCAN": {"vacuum_step_hafnia_less_silica_eV": -0.618, "slab_gap_eV": 3.909, "highest_filled_state_shares": {"O": 0.96, "Si": 0.0, "Hf": 0.04, "Lu": 0.0, "Be": 0.0}, "lowest_empty_state_shares": {"O": 0.46, "Si": 0.01, "Hf": 0.49, "Lu": 0.04, "Be": 0.0}, "threshold_shift_V": -1.305, "largest_force_left_eV_per_angstrom": 0.297, "dopants": {"Be": {"effective_coordination_number": 3.69, "oxygen_bond_angstrom": 1.641, "share_of_its_oxygens_on_Si": 0.71, "share_of_its_oxygens_on_Hf": 0.14}, "Lu": {"effective_coordination_number": 5.24, "oxygen_bond_angstrom": 2.203, "share_of_its_oxygens_on_Si": 0.67, "share_of_its_oxygens_on_Hf": 0.56}}, "Si_O_Si_bridges": 38, "oxygens_on_one_Si": 20, "O_O_bonds": 0}, "structure_from_the_learned_potentials": {"cell_angstrom": [10.5, 10.5, 29.0], "elements": "O O O O O Si O Si O O O O Si O Si O Si O Si O O O O Si O Si Si Si O Si O O O Si O Si Si O Si Si O O Si O O Si O Si O O O O O O O Si Si O O O O Si O O O O O O Si O O Si O O O O Hf O Hf Hf Hf Hf O O O O O O O Hf O O O O O O Hf O Hf Hf O O O O O O Hf O O O O Hf O Hf O O O Hf O Hf O O O O Hf O O O O O Hf Hf Hf O O Hf Hf O O Hf O Hf Hf Hf O O Lu Be O O Lu O O O Be Lu O O Lu O O Lu Lu", "tags": "1110100010101001100111111110100100011111110100100011001110100000010000101121112222212122212111212212111121221121212122222211221222121111121121121111111111111111111", "positions_angstrom": [[5.235, 0.705, 10.894], [2.279, 7.607, 9.942], [7.408, 6.717, 14.321], [7.817, 4.798, 8.193], [0.092, 3.914, 12.286], [1.522, 1.25, 6.442], [5.402, 3.393, 7.936], [4.64, 0.647, 6.573], [4.607, 2.621, 13.492], [2.52, 8.545, 5.622], [3.974, 4.431, 10.019], [1.077, 5.396, 6.923], [4.919, 10.403, 9.57], [9.558, 6.74, 8.154], [8.636, 4.002, 7.037], [9.512, 1.025, 9.667], [2.111, 7.257, 11.492], [3.071, 0.876, 6.328], [10.462, 2.067, 8.795], [5.21, 6.577, 10.156], [2.322, 8.568, 12.436], [7.726, 6.986, 9.911], [2.404, 0.988, 14.215], [10.075, 5.304, 11.65], [8.014, 1.245, 11.927], [10.39, 6.87, 15.074], [7.489, 3.093, 15.267], [1.106, 8.886, 6.339], [8.779, 5.849, 12.417], [4.436, 5.568, 5.941], [0.708, 10.421, 5.879], [0.781, 2.844, 9.997], [4.964, 9.688, 5.94], [10.241, 6.297, 6.735], [1.336, 2.779, 5.836], [9.738, 1.368, 16.002], [4.55, 5.46, 11.141], [9.502, 9.564, 11.794], [3.007, 2.448, 13.698], [9.302, 0.61, 11.271], [3.401, 6.356, 11.956], [9.571, 5.036, 10.141], [2.011, 4.146, 6.469], [9.907, 7.496, 16.504], [1.316, 8.785, 7.966], [4.153, 4.334, 8.421], [5.305, 10.129, 13.89], [5.995, 3.208, 6.412], [0.04, 7.7, 5.957], [4.352, 5.691, 7.562], [0.742, 6.432, 11.7], [9.105, 2.703, 15.308], [7.597, 3.036, 6.306], [9.241, 5.176, 6.067], [3.308, 9.992, 9.7], [0.889, 2.675, 11.591], [6.31, 7.734, 10.281], [9.753, 3.099, 7.778], [6.319, 8.161, 11.874], [5.626, 4.54, 5.547], [3.855, 8.33, 7.861], [4.02, 8.399, 6.231], [4.667, 7.1, 5.495], [5.421, 1.825, 5.808], [1.115, 1.322, 7.987], [5.922, 9.073, 9.472], [2.792, 3.655, 7.822], [5.012, 0.698, 8.157], [2.661, 8.774, 8.883], [3.067, 4.83, 5.427], [5.422, 4.855, 12.295], [8.626, 5.834, 9.122], [2.469, 0.551, 19.609], [5.818, 0.813, 19.987], [2.36, 2.093, 23.572], [3.897, 9.714, 16.604], [4.169, 5.339, 19.366], [5.885, 6.292, 19.932], [7.61, 8.491, 23.145], [2.358, 5.904, 22.05], [0.61, 8.492, 23.148], [0.61, 3.24, 23.147], [7.61, 7.018, 21.757], [10.27, 8.197, 19.169], [0.609, 9.742, 21.563], [1.458, 6.43, 15.257], [0.61, 1.769, 21.757], [5.861, 7.346, 23.571], [0.61, 4.492, 21.564], [3.769, 3.889, 16.578], [9.358, 9.785, 23.518], [3.469, 1.816, 16.942], [10.157, 4.873, 17.683], [8.744, 0.864, 17.193], [9.359, 2.093, 23.571], [2.083, 7.591, 17.892], [4.11, 8.49, 23.148], [7.609, 1.768, 21.757], [5.775, 10.437, 15.883], [5.859, 5.904, 22.049], [2.528, 3.516, 14.842], [0.653, 10.116, 17.441], [7.903, 2.885, 19.021], [4.341, 3.416, 18.77], [2.359, 7.344, 23.573], [9.088, 6.004, 19.796], [5.858, 0.655, 22.046], [9.359, 7.344, 23.572], [4.548, 7.458, 15.019], [4.498, 5.788, 17.462], [4.107, 4.49, 21.566], [0.72, 6.434, 18.679], [7.609, 9.741, 21.561], [2.165, 0.378, 16.213], [4.108, 9.74, 21.564], [7.411, 6.468, 17.838], [2.357, 9.786, 23.521], [2.359, 0.655, 22.048], [0.61, 7.018, 21.758], [9.36, 0.656, 22.046], [5.859, 2.095, 23.572], [5.859, 4.536, 23.523], [7.823, 9.21, 18.586], [9.871, 0.013, 15.117], [7.609, 3.24, 23.148], [4.11, 1.768, 21.758], [0.701, 1.974, 16.351], [4.109, 7.017, 21.761], [7.607, 4.491, 21.564], [2.356, 4.535, 23.524], [7.602, 0.968, 19.02], [9.36, 5.905, 22.048], [7.644, 7.438, 19.552], [0.208, 1.235, 12.023], [9.496, 0.54, 19.856], [2.865, 7.729, 16.107], [4.242, 1.402, 18.875], [9.359, 4.534, 23.52], [2.146, 4.672, 17.248], [9.036, 9.236, 16.913], [5.86, 9.786, 23.52], [0.626, 10.002, 19.437], [8.317, 4.634, 18.296], [4.11, 3.24, 23.148], [2.296, 5.854, 19.868], [2.361, 2.696, 12.222], [6.169, 6.22, 15.949], [8.208, 5.399, 13.885], [7.284, 9.189, 15.944], [7.306, 4.099, 16.555], [0.651, 4.149, 15.818], [6.678, 1.689, 15.086], [5.919, 0.945, 17.631], [7.246, 4.004, 13.946], [5.462, 4.136, 13.678], [4.516, 8.333, 13.125], [10.117, 7.974, 13.924], [9.657, 5.431, 14.797], [0.711, 9.796, 13.389], [5.002, 4.598, 15.14], [1.862, 9.129, 15.152], [8.284, 7.882, 12.776], [6.072, 1.251, 12.682]]}, "structure_after_r2SCAN": {"cell_angstrom": [10.5, 10.5, 29.0], "elements": "O O O O O Si O Si O O O O Si O Si O Si O Si O O O O Si O Si Si Si O Si O O O Si O Si Si O Si Si O O Si O O Si O Si O O O O O O O Si Si O O O O Si O O O O O O Si O O Si O O O O Hf O Hf Hf Hf Hf O O O O O O O Hf O O O O O O Hf O Hf Hf O O O O O O Hf O O O O Hf O Hf O O O Hf O Hf O O O O Hf O O O O O Hf Hf Hf O O Hf Hf O O Hf O Hf Hf Hf O O Lu Be O O Lu O O O Be Lu O O Lu O O Lu Lu", "tags": "1110100010101001100111111110100100011111110100100011001110100000010000101121112222212122212111212212111121221121212122222211221222121111121121121111111111111111111", "positions_angstrom": [[5.252, 0.755, 10.859], [2.31, 7.581, 9.916], [7.528, 6.831, 14.326], [7.817, 4.798, 8.193], [0.084, 3.963, 12.27], [1.522, 1.25, 6.442], [5.402, 3.393, 7.936], [4.64, 0.647, 6.573], [4.713, 2.766, 13.374], [2.52, 8.545, 5.622], [4.039, 4.439, 10.021], [1.077, 5.396, 6.923], [4.916, 10.413, 9.567], [9.558, 6.74, 8.154], [8.636, 4.002, 7.037], [9.525, 1.033, 9.654], [2.165, 7.241, 11.472], [3.071, 0.876, 6.328], [10.462, 2.067, 8.795], [5.162, 6.67, 10.157], [2.437, 8.568, 12.373], [7.705, 6.991, 9.872], [2.541, 1.127, 14.074], [10.088, 5.364, 11.632], [8.091, 1.303, 11.918], [10.559, 7.011, 14.979], [7.632, 3.226, 15.228], [1.106, 8.886, 6.339], [8.806, 5.969, 12.366], [4.436, 5.568, 5.941], [0.708, 10.421, 5.879], [0.787, 2.888, 9.963], [4.964, 9.688, 5.94], [10.241, 6.297, 6.735], [1.336, 2.779, 5.836], [9.959, 1.526, 15.873], [4.593, 5.497, 11.131], [9.604, 9.629, 11.749], [3.116, 2.602, 13.6], [9.375, 0.662, 11.264], [3.39, 6.276, 11.956], [9.58, 5.05, 10.133], [2.011, 4.146, 6.469], [10.074, 7.685, 16.364], [1.316, 8.785, 7.966], [4.153, 4.334, 8.421], [5.344, 10.221, 13.804], [5.995, 3.208, 6.412], [0.04, 7.7, 5.957], [4.352, 5.691, 7.562], [0.77, 6.467, 11.677], [9.259, 2.839, 15.216], [7.597, 3.036, 6.306], [9.241, 5.176, 6.067], [3.306, 9.994, 9.704], [0.927, 2.767, 11.557], [6.32, 7.768, 10.278], [9.753, 3.099, 7.778], [6.374, 8.211, 11.862], [5.626, 4.54, 5.547], [3.855, 8.33, 7.861], [4.02, 8.399, 6.231], [4.667, 7.1, 5.495], [5.421, 1.825, 5.808], [1.115, 1.322, 7.987], [5.935, 9.105, 9.462], [2.792, 3.655, 7.822], [5.012, 0.698, 8.157], [2.661, 8.774, 8.883], [3.067, 4.83, 5.427], [5.561, 4.981, 12.251], [8.626, 5.834, 9.122], [2.938, 0.383, 19.482], [6.274, 0.734, 19.854], [2.918, 1.925, 23.416], [4.067, 9.8, 16.628], [4.728, 5.158, 19.351], [6.564, 5.818, 19.779], [8.168, 8.323, 22.989], [2.917, 5.736, 21.894], [1.168, 8.324, 22.992], [1.168, 3.072, 22.991], [8.168, 6.85, 21.601], [10.466, 8.062, 19.203], [1.167, 9.574, 21.407], [1.624, 6.585, 15.204], [1.169, 1.601, 21.601], [6.419, 7.178, 23.415], [1.168, 4.324, 21.409], [3.947, 3.977, 16.522], [9.916, 9.617, 23.362], [3.82, 1.861, 16.738], [10.312, 4.866, 17.535], [9.041, 0.974, 17.082], [9.917, 1.925, 23.415], [2.199, 7.69, 17.964], [4.669, 8.322, 22.992], [8.167, 1.6, 21.601], [5.876, 10.583, 15.789], [6.417, 5.736, 21.893], [2.69, 3.656, 14.771], [0.965, 10.182, 17.311], [8.226, 2.886, 18.901], [4.643, 3.31, 18.618], [2.918, 7.176, 23.417], [9.662, 5.842, 19.722], [6.417, 0.487, 21.891], [9.918, 7.176, 23.417], [4.675, 7.527, 15.085], [4.769, 5.753, 17.46], [4.666, 4.322, 21.41], [1.153, 6.142, 18.665], [8.167, 9.573, 21.405], [2.383, 0.531, 16.097], [4.666, 9.572, 21.408], [7.848, 6.668, 17.803], [2.915, 9.618, 23.365], [2.917, 0.487, 21.892], [1.168, 6.85, 21.602], [9.918, 0.488, 21.89], [6.418, 1.927, 23.416], [6.417, 4.368, 23.367], [8.232, 9.329, 18.388], [10.07, 0.182, 14.956], [8.168, 3.072, 22.992], [4.668, 1.6, 21.602], [0.926, 2.108, 16.205], [4.667, 6.849, 21.605], [8.166, 4.323, 21.408], [2.915, 4.367, 23.368], [8.086, 0.968, 18.979], [9.918, 5.737, 21.892], [8.457, 7.605, 19.465], [0.287, 1.309, 11.987], [10.008, 0.417, 19.722], [2.988, 7.88, 16.143], [4.659, 1.284, 18.74], [9.917, 4.366, 23.365], [2.294, 4.84, 17.202], [9.146, 9.395, 16.59], [6.418, 9.618, 23.364], [1.088, 9.774, 19.244], [8.516, 4.713, 18.338], [4.668, 3.072, 22.993], [2.836, 5.732, 19.756], [2.412, 2.874, 12.15], [6.386, 6.297, 16.013], [8.317, 5.528, 13.853], [7.389, 9.337, 15.699], [7.479, 4.218, 16.532], [0.782, 4.293, 15.704], [6.796, 1.834, 15.014], [6.294, 0.922, 17.534], [7.392, 4.137, 13.905], [5.62, 4.257, 13.633], [4.584, 8.37, 13.165], [10.269, 8.113, 13.826], [9.822, 5.58, 14.68], [0.903, 9.904, 13.283], [5.186, 4.68, 15.109], [2.131, 9.266, 15.025], [8.357, 8.006, 12.77], [6.131, 1.333, 12.617]]}, "run_times": ["melt and quench of 2 cells with the learned potential PET-MAD, 64 runs (163 atoms): 2,660 to 5,688 s each on 4 vCPUs (AMD EPYC, Intel Xeon).", "r²SCAN relaxation, 128 runs (163 atoms): 134 to 571 s each on 16 vCPUs (AMD EPYC, Intel Xeon).", "HSE06 single point, 4 runs (163 atoms): 427 to 854 s each on 16 vCPUs (AMD EPYC, Intel Xeon)."]}